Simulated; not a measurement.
{"formula": "C9H10N2O5", "space_group": "P-1", "property": "effective masses", "method": {"name": "r²SCAN+rVV10 without spin–orbit coupling or phonons, as the bare bands' conductivity masses, averaged over each edge's carriers at 300 K", "program": "The DFT code and BoltzTraP2 26.3.1"}, "notes": ["A carrier's mass is the harmonic mean over directions.", "The distance to the next band is the least at one k-point, among the states within 0.1 eV of the edge.", "Coordinates of k are in the reciprocal axes of the conventional cell.", "The remaining notes are on the crystal's structure and ground state.", "In a crystal of molecules, the gap in r²SCAN+rVV10 was typically 35 to 45% narrower than by G₀W₀ in our tests."], "caution": "Some of these results are doubtful; see the notes after them.", "values": {"electron_mass_mₑ": 3.7, "electron_masses_by_direction_mₑ": {"at 16° from b": 1.6, "at 17° from the normal to the bc plane": 6.6, "at 2° from the normal to the ab plane": 28}, "electron_density_of_states_mass_mₑ": 4.0, "effective_density_of_conduction_states_at_300_K_per_cm3": 2e+20, "conduction_bottom_at": "zone-boundary point k = (0.5, 0, 0)", "distance_to_the_next_conduction_band_eV": 0.3, "hole_mass_mₑ": 4.9, "hole_masses_by_direction_mₑ": {"at 3° from [11−1]": 2.8, "at 25° from the normal to the bc plane": 4.9, "at 18° from [111]": 22}, "hole_density_of_states_mass_mₑ": 6.3, "effective_density_of_valence_states_at_300_K_per_cm3": 3.9e+20, "valence_top_at": "zone-boundary point k = (0, 0, 0.5)", "distance_to_the_next_valence_band_eV": 0.01}, "structure": {"cell": {"a": 5.054, "b": 7.447, "c": 12.919, "alpha": 75.28, "beta": 82.43, "gamma": 78.27}, "sites": [["C", "2i", 0.0107, 0.3268, 0.4282], ["C", "2i", 0.0337, 0.2494, 0.0629], ["C", "2i", 0.0416, 0.7941, 0.4626], ["C", "2i", 0.0695, 0.1037, 0.1674], ["C", "2i", 0.1038, 0.556, 0.2323], ["C", "2i", 0.1382, 0.4177, 0.704], ["C", "2i", 0.2578, 0.2862, 0.3696], ["C", "2i", 0.2663, 0.2262, 0.9792], ["C", "2i", 0.3045, 0.4041, 0.2694], ["H", "2i", -0.0154, 0.6136, 0.9184], ["H", "2i", 0.1203, 0.9735, 0.6893], ["H", "2i", 0.1579, 0.7553, 0.9659], ["H", "2i", 0.1388, 0.6539, 0.1564], ["H", "2i", 0.2996, 0.3012, 0.732], ["H", "2i", 0.3189, 0.8379, 0.3366], ["H", "2i", 0.4074, 0.1661, 0.4034], ["H", "2i", 0.4301, 0.6524, 0.4452], ["H", "2i", 0.4362, 0.0605, 0.889], ["H", "2i", 0.4941, 0.3786, 0.2212], ["O", "2i", 0.1451, 0.0797, 0.5779], ["O", "2i", 0.1451, 0.884, 0.7656], ["O", "2i", 0.265, 0.0823, 0.9359], ["O", "2i", 0.2809, 0.9904, 0.1887], ["O", "2i", 0.4357, 0.3274, 0.9538], ["N", "2i", 0.1861, 0.5284, 0.6074], ["N", "2i", 0.2858, 0.7607, 0.4126]], "relaxed_in": "r²SCAN+rVV10", "starting_structure": "a measured one from the Crystallography Open Database"}, "ground_state": {"method": "r²SCAN+rVV10", "program": "dft", "energy_above_hull_meV_per_atom": 172, "magnetic_order": "none"}, "notes_on_the_results": {"notes": ["HSE06 puts the valence top at zone-boundary point k = (0.5, 0.5, 0.5), so the holes' masses may differ from these.", "The remaining notes are on the crystal's structure and ground state.", "Its volume ends 6% smaller than in the measured structure from which it began. The calculation leaves out thermal and zero-point expansion."], "on_the_method": {"known_error": "We have no test on crystals of molecules or on bands as narrow as its electrons' and holes', whose masses depend strongly on the functional, and whose real carriers often hop as small polarons."}}, "run_times": {"this_property": ["r²SCAN+rVV10 single point with band energies, 5 runs (52 atoms, 24 k-points): from 17 s (bands at 61 k-points) to 31 s (bands at 320 k-points) on 16 vCPUs (AMD EPYC), summing to 2.0 min.", "BoltzTraP2, band interpolation and Boltzmann transport (52 atoms, 9 bands, 455 irreducible k-points): 9 s on 4 vCPUs (AMD EPYC).", "Together these used 32 vCPU-minutes."]}}